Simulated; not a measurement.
{"formula": "NiPt6Au", "space_group": "P4/mmm", "property": "Bader charges", "method": {"name": "r²SCAN, with Bader's analysis of the density", "program": "our DFT code", "known_error": "In our tests on over 100 crystals, our DFT code's and VASP's mean charges of an element differed by 0.01 e in the median, and by about 0.3 e at most, in perchlorates, where our DFT code's match a calculation with all the electrons."}, "notes": ["A Bader charge is not an oxidation state: in a salt it's usually smaller, and in an alloy it also counts how the atoms share the space.", "Our own script averages the atoms' charges, and gives any maximum of the density on a bond between two like atoms of a non-metal or metalloid to those atoms.", "Electrons between the atoms, as in an electride, count as an atom's unless the density has a maximum there.", "The values leave out spin–orbit coupling.", "The remaining notes are on the crystal's structure and ground state.", "r²SCAN can give a metal moments that are too large, or that the real one lacks, and can choose the wrong order."], "values": {"mean_charges_e": {"Ni": 0.59, "Pt": -0.11, "Au": 0.04}, "mean_basin_volumes_Å3": {"Ni": 9.8, "Pt": 15.9, "Au": 15.5}}, "structure": {"cell": {"a": 3.92, "c": 7.838}, "sites": [["Ni", "1a", 0, 0, 0], ["Pt", "1c", 0.5, 0.5, 0], ["Pt", "1d", 0.5, 0.5, 0.5], ["Pt", "4i", 0, 0.5, 0.2372], ["Au", "1b", 0, 0, 0.5]], "relaxed_in": "r²SCAN", "starting_structure": "a calculated one from the Alexandria database"}, "ground_state": {"method": "r²SCAN", "program": "our DFT code", "energy_above_hull_meV_per_atom": 35, "magnetic_order": "antiferromagnetic"}, "run_times": {"this_property": ["Our DFT code, r²SCAN single point with Bader charges (16 atoms, 400 k-points, spin-polarised): 55 s on 16 vCPUs (AMD EPYC)."]}}